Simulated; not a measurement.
{"formula": "Na2NiSi4O10", "space_group": "P-1", "property": "refractive index and optical absorption", "method": {"name": "r²SCAN+U by independent particles, moved to HSE06's gap, without excitons, local fields, phonons or spin–orbit coupling", "program": "dft", "known_error": "We have no test on magnets, and in our tests on 54 other crystals with direct gaps over 1.2 eV, it missed the refractive index measured below the gap by 3% on average."}, "notes": ["In a magnet one shift for all transitions is crude, and those within an ion's own shell, which colour many such crystals, are missing.", "The onsets share the error of HSE06's gap. In our tests on 44 magnetic insulators of 3d metals, HSE06 missed the measured gap, mostly an edge of absorption, by 0.7 eV on average, and was usually too wide.", "The remaining notes are on the crystal's structure and ground state.", "In our tests on oxides of divalent Mn or Ni, the gap in r²SCAN with a U was mostly too narrow, by up to 1.8 eV.", "r²SCAN+U can choose the wrong magnetic order, or give one to a crystal that really has none."], "caution": "The crystal's structure or ground state is in some doubt; see the notes after the results.", "structure": {"cell": {"a": 6.95, "b": 7.613, "c": 9.761, "alpha": 101.11, "beta": 103.01, "gamma": 115.61}, "sites": [["Na", "2i", 0.1608, 0.256, 0.4778], ["Na", "2i", 0.2422, 0.7757, 0.9206], ["Ni", "2i", 0.2459, 0.1863, 0.0765], ["Si", "2i", 0.1056, 0.8593, 0.2397], ["Si", "2i", 0.2592, 0.5584, 0.3035], ["Si", "2i", 0.3111, 0.1195, 0.7491], ["Si", "2i", 0.4104, 0.7882, 0.6396], ["O", "2i", 0.0672, 0.8917, 0.081], ["O", "2i", 0.0772, 0.1286, 0.6838], ["O", "2i", 0.0886, 0.6358, 0.2267], ["O", "2i", 0.1533, 0.3183, 0.2292], ["O", "2i", 0.2483, 0.8946, 0.6386], ["O", "2i", 0.2881, 0.5999, 0.4807], ["O", "2i", 0.3483, 0.04, 0.3655], ["O", "2i", 0.3835, 0.1387, 0.9188], ["O", "2i", 0.4441, 0.7124, 0.7775], ["O", "2i", 0.4903, 0.2986, 0.702]], "relaxed_in": "r²SCAN+U (U = 2.4 eV on Ni)", "starting_structure": "a calculated one from the Materials Project"}, "values": {"refractive_index_at_long_wavelengths": 1.57, "electronic_permittivity": 2.45, "refractive_index_at_589_nm": 1.58, "refractive_index_at_589_nm_by_polarisation": {"nearly perpendicular to the ac plane": 1.57, "at 12° from a": 1.58, "at 26° from c": 1.59}, "birefringence_at_long_wavelengths": 0.016, "birefringence_at_589_nm": 0.017, "abbe_number": 64, "onset_of_direct_absorption_at_1_per_μm_eV": 5.83, "onset_above_band_gap_eV": 1.0, "onset_of_direct_absorption_at_10_per_μm_eV": 6.95, "direct_absorption_at_589_nm_per_μm": 0, "efficiency_of_an_ideal_solar_cell_0.5_μm_thick_by_direct_absorption_percent": 0.0}, "ground_state": {"method": "r²SCAN+U", "program": "dft", "energy_above_hull_meV_per_atom": 7, "magnetic_order": "ferromagnetic", "kind_of_order_is_decided_in_this_method": false}, "notes_on_the_results": {"notes": ["Every transition is moved up by 1.01 eV, which makes the least direct gap 5.05 eV, as in HSE06. The band gap in HSE06 is 4.83 eV, and without a phonon or the flip of a spin nothing is absorbed between the two.", "The transition across r²SCAN+U's least direct gap, at Γ, is forbidden or nearly so: its Kane energy 2|p|²/m is under 0.01 eV. The first transition at that point whose mean Kane energy is 1 eV or more lies 1.29 eV higher.", "Direct absorption that is under 1 per μm, but can still matter in a thick piece, begins at the least direct gap of 5.05 eV.", "Some polarisation reaches 1 per μm at 5.12 eV, and each has done so by 5.70 eV. But they don't all reach it at once until 6.00 eV.", "The remaining notes are on the crystal's structure and ground state.", "The magnetic order is undecided, since the lowest states are too close to rank with confidence.", "The gap depends on the order: in r²SCAN+U and on the same k-points, another state, with opposed spins and no net moment, has a gap that is 0.07 eV wider."]}, "run_times": {"this_property": ["HSE06 single point with band energies (34 atoms, 18 k-points, bands at 7 k-points, spin-polarised): 2.5 min on 16 vCPUs (AMD EPYC).", "r²SCAN+U single point with independent-particle optics, 2 runs (34 atoms, 96 k-points, spin-polarised): 2.6 min (1 k-point for the optics, 67 empty bands) and 24 min (105 empty bands) on 16 vCPUs (AMD EPYC).", "Together these used 7.8 vCPU-hours."]}}